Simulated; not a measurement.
{"formula": "Fe2BP3O12", "space_group": "P6_3/m", "property": "relaxed structure and ground state", "method": {"name": "PBEsol", "program": "dft", "in_general": "The crystal is relaxed with density functional theory in a plane-wave PAW code, using PBEsol, a GGA functional, with spin. DFT starts from a learned potential's guess (PET-MAD or PET-OMat) where that lies near the starting structure, and from the starting structure too where the guess goes far. A few collinear magnetic orders are tried wherever a moment survives, and the relaxation keeps the starting symmetry unless such an order lowers it. All this is at 0 K, for perfectly ordered crystals, without zero-point energy, spin–orbit coupling, a Hubbard U or long-range dispersion forces."}, "values": {"volume_Å3_per_atom": 11.61, "density_g_per_cm3": 3.24, "formation_energy_eV_per_atom": -2.01, "band_gap_eV": 1.25, "least_direct_gap_eV": 1.28, "magnetic_order": "antiferromagnetic", "net_spin_moment_μB_per_formula_unit": 0.0, "largest_atomic_spin_moment_μB": 3.73}, "structure": {"cell": {"a": 8.056, "c": 7.439}, "sites": [["Fe", "4f", "1/3", "2/3", 0.0469], ["B", "2a", 0, 0, 0.25], ["P", "6h", 0.3609, 0.0444, 0.25], ["O", "6h", 0.0577, 0.1905, 0.25], ["O", "6h", 0.1261, 0.5234, 0.25], ["O", "12i", 0.164, 0.7288, 0.5793]], "relaxed_in": "PBEsol", "starting_structure": "a measured one from the Crystallography Open Database", "before_relaxation": {"space_group": "P6_3/m", "cell": {"a": 8.031, "c": 7.409}, "sites": [["Fe", "4f", "1/3", "2/3", 0.0481], ["B", "2a", 0, 0, 0.25], ["P", "6h", 0.3604, 0.045, 0.25], ["O", "6h", 0.0571, 0.1904, 0.25], ["O", "6h", 0.1263, 0.5214, 0.25], ["O", "12i", 0.1624, 0.7282, 0.5797]]}}, "measured": ["Measured at an unlisted temperature: a = 8.031 Å and c = 7.409 Å (Zhang et al., Journal of Solid State Chemistry, 2010; COD 1563586). The relaxed volume is 1.0% larger. In the measured cell, the relaxed fractional coordinates put every atom within 0.02 Å of its measured place."], "notes_on_the_results": {"notes": ["Relaxed Fe₂BP₃O₁₂: space group P6_3/m, 36 atoms in the primitive cell, 11.61 Å³ per atom, 3.24 g/cm³", "Neighbours: Fe has 6 O (3 at 1.92 and 3 at 2.12 Å) [FeO₆ octahedron, uneven bonds, angles 75 to 98°]. B has 3 O at 1.36 Å. P has 4 O (2 at 1.52, 1 at 1.54 and 1 at 1.59 Å). O1 has 1 B at 1.36 Å and 1 P at 1.59 Å (B–O–P 136°). O2 has 1 P at 1.54 Å and 2 Fe at 2.12 Å. O3 has 1 P at 1.52 Å and 1 Fe at 1.92 Å (P–O–Fe 142°). The shortest Fe–Fe distance is 3.02 Å.", "Formation energy: −2.010 eV per atom, from hcp Fe (space group P6_3/mmc, antiferromagnetic in PBEsol, unlike the real metal; PBEsol puts this form 37 meV per atom lower than bcc Fe), α-rhombohedral B (space group R-3m), black P (space group Cmce; measured enthalpies usually start from red P or else from white P, which lies higher) and O₂ molecules.", "Magnetism: antiferromagnetic, with no net moment. Spins are opposed in all of the Fe–Fe pairs at 3.02 Å. The spins form alternating (111) layers, 1.8 Å apart. The moments within atomic spheres, whose radii are about 0.4 of each atom's shortest bond and so grow with it, are Fe ±3.73, O3 ±0.10 μB.", "This is the lowest state found from 12 collinear starts. On the structure relaxed from parallel spins, rougher runs with fewer k-points give the states these energies in meV per Fe, by the share of Fe–Fe pairs that are opposed: this order (all at 3.02 Å, all at 4.42 Å and none at 4.71 Å), −51; all at 3.02 Å, all at 4.42 Å and 1/3 at 4.71 Å, −44; all at 3.02 Å, all at 4.42 Å and 2/3 at 4.71 Å, −36; none at 3.02 Å, all at 4.42 Å and half at 4.71 Å, −34; parallel, 0. With each relaxed and with the full k-points, this state lies 52 meV per Fe below parallel spins. The list leaves out further states, from −32 up.", "Band gap (PBEsol): 1.25 eV, indirect, from L to Γ. The least direct gap is 1.28 eV, at A."]}, "run_times": {"this_calculation": ["The learned potential PET-OMat, first guess at the structure, which DFT may not use (36 atoms): 12 s on 4 vCPUs (AMD EPYC).", "PBEsol single point, 7 runs (36 atoms): from 17 s (36 k-points, light settings) to 41 s (36 k-points, spin-polarised, light settings) on 4 vCPUs (AMD EPYC), summing to 3.6 min.", "PBEsol single point, 10 runs (spin-polarised): from 9 s (36 atoms, 4×4×4 k-mesh, light settings) to 49 s (36 atoms, 5×5×5 k-mesh) on 16 vCPUs, summing to 4.2 min.", "PBEsol relaxation, 4 runs (36 atoms): from 8 s (3×3×3 k-mesh, spin-polarised, 5 steps) to 15 s (4×4×4 k-mesh, 9 steps) on 16 vCPUs (AMD EPYC), summing to 51 s.", "PBEsol single point with band energies, 2 runs (36 atoms, 5×5×5 k-mesh, spin-polarised): 18 s (bands at 40 k-points) and 38 s (bands at 52 k-points) on 16 vCPUs.", "Together these used 1.8 vCPU-hours."]}}